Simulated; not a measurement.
{"formula": "Li3Pb", "space_group": "Fm-3m", "property": "electron–phonon coupling and superconductivity", "method": {"name": "Harmonic phonons and their coupling to the electrons by linear response in r²SCAN, without spin–orbit coupling, and then the isotropic Eliashberg equations, with an assumed μ* of 0.13, the conventional value (arXiv:cond-mat/9604124), which we take at the phonons' root mean square energy", "program": "dft", "known_error": "In our tests on 39 superconductors it gave 0.3 to 5.5 times the measured transition temperature, and typically 1.3 times, on 20 its λ was typically 1.5 times the value inferred from experiment, and a few metals that hardly superconduct, or don't, got transitions of up to 12 K."}, "notes": ["The mesh of phonons stands for a supercell 14 Å wide. The electrons' smearing of 0.4 eV, with which the phonons were calculated, can hide a weak charge-density wave. For the sums over the Fermi surface, the phonons and their coupling were interpolated onto a much denser mesh.", "Spin–orbit coupling is left out, which may matter with Pb.", "Our own script gets the gap at 0 K, which is Δ and not 2Δ, from the isotropic transition by Mitrović's fit, the coherence length from that gap, and the penetration depth from λ and the plasma energy, as means over directions for a crystal without defects."], "caution": "Some of these results are doubtful; see the notes after them.", "structure": {"cell": {"a": 6.665}, "sites": [["Li", "4a", 0, 0, 0], ["Li", "8c", 0.25, 0.25, 0.25], ["Pb", "4b", 0.5, 0.5, 0.5]], "relaxed_in": "r²SCAN", "starting_structure": "a measured one from the Crystallography Open Database"}, "values": {"electron_phonon_coupling_lambda": 0.49, "lambda_by_the_element_that_moves": {"Li": 0.21, "Pb": 0.27}, "three_lowest_branches_share_of_lambda_percent": 58, "most_strongly_coupled_share_of_the_zone_that_gives_half_of_lambda_percent": 38, "superconducting_temperature_K": 0.65, "superconducting_temperature_at_other_mu_star_K": {"0.10": 1.2, "0.16": 0.32}, "superconducting_temperature_anisotropic_K": 0.7, "superconducting_temperature_by_mcmillans_formula_K": 0.91, "superconducting_temperature_by_allen_and_dynes_formula_K": 0.93, "superconducting_gap_meV": 0.099, "london_penetration_depth_nm": 41, "coherence_length_nm": 1300, "sommerfeld_coefficient_with_phonon_enhancement_mJ_per_K2_per_mol_of_formula_units": 4.4, "states_of_both_spins_at_fermi_level_per_eV_per_atom": 0.31, "plasma_energy_eV": 5.9, "root_mean_square_fermi_speed_1e6_m_per_s": 0.88, "coupling_weighted_logarithmic_mean_phonon_energy_meV": 12, "coupling_weighted_root_mean_square_phonon_energy_meV": 23, "lambda_times_mean_square_phonon_energy_meV2": 260, "phonon_energy_below_which_half_of_lambda_lies_meV": 7.7, "highest_phonon_energy_meV": 45}, "ground_state": {"method": "r²SCAN", "program": "dft", "energy_above_hull_meV_per_atom": 1, "magnetic_order": "none"}, "notes_on_the_results": {"notes": ["The anisotropic transition temperature is from equations that let the gap vary over the Fermi surface, and follow the density of states away from the Fermi level. At a quarter of that temperature, the middle 90% of the states at the Fermi level have gaps of 0.080 to 0.113 meV, a spread of 31% of their mean. With a transition under 1 K, that spread is unsure, and isn't among the values.", "With an eighth of the points on the mesh for the Fermi surface, λ comes out within 1%, and the transition within 0.1 K. The full mesh's density of states is within 3% of the converged one. The phonons' own mesh wasn't refined. The phonons were calculated directly at none of the wavevectors that would double the primitive cell, so an instability there could be missed."]}, "run_times": {"this_property": ["r²SCAN single point (4 atoms, 5×5×5 k-mesh): 3 s on 4 vCPUs (AMD EPYC).", "r²SCAN relaxation, 2 runs (4 atoms, 2 steps): 4 s (8×8×8 k-mesh) and 6 s (14×14×14 k-mesh) on 4 vCPUs (AMD EPYC).", "r²SCAN DFPT electron–phonon coupling with its ground state, Boltzmann resistivity and Eliashberg equations (4 atoms, 9×9×9 k-mesh, 3×3×3 q-mesh, 26×26×26 fine k- and q-mesh): 3.5 min on 16 vCPUs (AMD EPYC).", "Together these used 57 vCPU-minutes."]}}